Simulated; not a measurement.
{"film": "amorphous In–Ga–Zn oxide (In:Ga:Zn = 1:3:6)", "defect": "an oxygen vacancy", "method": "Plane-wave PAW DFT in VASP 6.6.1, with the potentials In_d, Ga_d_GW, Zn, O and H, at 450 eV, in a periodic amorphous cell of about 72 metal atoms, made self-consistent at the one k-point (¼, ¼, ¼). Each run begins with a rough one in PBEsol, which in a charged cell gives a BRMIX warning, as it starts from neutral atoms. Every run is a single point at a structure that r²SCAN relaxed in our DFT code, in a cell that a learned potential had quenched. A defect's structure is a minimum from a search about one site. It needn't be the lowest there, nor its charge the stable one. The cell has one defect for about 100 O, and a uniform background cancels any charge. Its O are matched to the perfect film's by the least movement, which also names any vacant site, and a distance from the defect is from the nearest of that site and its H. The O K edge is the absorption of X-rays by one O's 1s electron, in the dipole approximation, as the mean of three polarisations. The cell is made self-consistent, without spin, with a whole 1s electron or half of one taken from that O and from the cell, in the meta-GGA r²SCAN or LAK. With that density held, the empty levels are found at four special k-points. A line's energy is its level, plus the cost in total energy of the whole hole in the same functional, plus one constant for each method, which puts crystalline ZnO's highest peak at 537.6 eV, the median of seven published spectra, which span 1.1 eV. Lines are Gaussians, 1 eV wide at half height, and there are no vibrations or excitations of a second electron. Everything is for 528 to 548 eV. The edge is where the cross-section first reaches 0.25 Mb, the mean energy is weighted by it, and a peak is a maximum that stands out by 3% of the highest. An initial-state shift is the depth of r²SCAN's 1s level with no hole, less the mean in the perfect cell. For that, the levels of the half of the atoms that lie furthest from the defect are aligned with the perfect cell's. The O is the hydroxyl's, or at a vacancy the one within 4 Å whose level the vacancy changes most, up or down. It's compared with the O at the same site of the perfect film. A film's spectrum would be the mean over all its O. In, Ga and Zn count as bonded to O within 2.65, 2.35 and 2.5 Å, and to H within 2.45, 2.2 and 2.25, and H to O within 1.3.", "film's_making": "The film is modelled by 8 cubic, periodic and stoichiometric cells of 154 atoms, with no surface and no hydrogen of their own. A learned potential cooled each from a melt, at 10 K/ps from 1,900 to 700 K, at no pressure. r²SCAN relaxed the cells to zero pressure, though a cube keeps a shear stress of about 1 GPa, and aged them: it put a vacancy (neutral, and +2) or a proton at each O, or a hydride beside each metal atom, relaxed, undid that and relaxed again, and kept any form that was over 0.04 eV lower with no O–O or metal–metal bond. A wider search can still find lower ones. A sputtered or ALD film isn't made so, and its structure may differ.", "known_errors": "At three sites in r²SCAN with a whole hole, a 3×3×3 mesh in place of the four k-points changed the cross-section by 1% on average, and moved the edge and peaks by at most 0.1 eV, though a faint peak can come or go. No larger cell was tried, and no second code has repeated a spectrum.", "lab_check": "Six measured peaks of crystalline β-Ga₂O₃, In₂O₃ and Mg(OH)₂ were compared with our nearest ones. On the scale that we had fixed beforehand, from the highest peaks of ZnO and MgO, r²SCAN's with a whole hole were 1.0 eV off on average, or 30% of the peaks' spacing, which misses our bar of 15%. That matched different peaks of MgO, so after seeing the spectra we set the scale here on ZnO alone. On it the miss is 0.5 eV (15%) with a whole hole in either functional, which is no fresh test. Half a hole does as well on the oxides, but gives no separate first peak in the hydroxide. The heights weren't checked, and we found no measured spectrum of a film like these or of a defect.", "series": "O K edges: oxygen vacancies in amorphous In–Ga–Zn oxide (In:Ga:Zn = 1:3:6)", "cell": {"name": "cell 4, site 91", "atoms_with_no_defect": "In7 Ga21 Zn42 O84", "side_Å": 12.47, "film's_density_g/cm³": 5.44}, "charge": "0", "metals_about_the_vacant_site_in_the_perfect_film": "In2GaZn", "atoms_within_4_Å_of_the_defect_or_described_below,_by_their_numbers_in_this_cell,_xyz_in_Å": "the vacant site: 0.00 0.00 0.00; Zn 56: 0.67 -1.48 0.69; In 3: -1.77 0.19 0.37; O 89: 1.47 -1.32 -1.09; Ga 26: 0.10 -0.57 -2.20; O 81: -1.47 0.35 -1.90; In 4: 1.16 2.15 0.87; O 105: -0.92 2.53 0.79; O 133: -0.89 -2.45 1.23; O 101: 0.96 1.08 2.65; O 109: 2.96 0.92 0.59; O 132: 1.23 0.52 -3.05; Zn 59: 3.19 -0.37 -0.91; O 144: -2.94 -1.62 -0.60; O 78: 2.29 -2.02 1.61; O 97: -0.50 -2.31 -2.55; O 142: 0.91 3.22 -0.94; Zn 50: -1.55 -3.03 -0.73; In 6: 2.63 -0.21 2.52; O 114: -3.58 1.23 0.30; Ga 13: -1.93 1.87 -2.87", "about_this_form": ["In r²SCAN this form's highest filled level lies over the conduction edge or within 0.3 eV of it, so in a larger cell the band may take its electrons."], "O": "atom 89", "is": "the most changed O within 4 Å", "neighbours_(and_how_many_O_each_metal_has)": "Ga at 1.93 Å (4 O), Zn at 1.96 Å (3 O), Zn at 1.97 Å (4 O), In at 2.25 Å (6 O)", "from_the_defect_Å": 2.26, "in_the_perfect_film": "Zn at 1.93 Å (4 O), Zn at 1.99 Å (4 O), Ga at 2.06 Å (5 O), In at 2.12 Å (6 O)", "moved_from_there_Å": 0.35, "initial-state_shift_in_r²SCAN_eV": 0.12, "of_which_the_change_from_the_perfect_film_eV": 0.69, "absorption_in_the_perfect_film": {"cross-section_in_Mb_at_every_0.5_eV_from_528_eV": {"r²SCAN, whole hole": "0.00 0.00 0.00 0.00 0.00 0.01 0.03 0.10 0.19 0.28 0.41 0.59 0.79 0.95 1.00 0.93 0.78 0.65 0.73 0.86 0.90 0.90 0.84 0.78 0.75 0.75 0.71 0.60 0.46 0.38 0.36 0.37 0.34 0.31 0.33 0.34 0.33 0.31 0.30 0.32 0.33", "r²SCAN, half a hole": "0.00 0.00 0.00 0.00 0.01 0.04 0.09 0.16 0.21 0.29 0.41 0.55 0.70 0.82 0.96 0.96 0.76 0.71 0.87 1.00 1.04 1.03 0.95 0.90 0.96 1.07 1.02 0.79 0.61 0.53 0.51 0.46 0.40 0.40 0.41 0.40 0.37 0.35 0.36 0.37 0.38", "LAK, whole hole": "0.00 0.00 0.00 0.00 0.00 0.01 0.04 0.11 0.19 0.27 0.40 0.58 0.78 0.94 0.97 0.89 0.74 0.64 0.73 0.84 0.86 0.84 0.78 0.71 0.71 0.73 0.70 0.58 0.45 0.38 0.36 0.37 0.34 0.31 0.32 0.33 0.31 0.30 0.30 0.31 0.32"}, "peaks_in_eV_(and_Mb)": {"r²SCAN, whole hole": "534.9 (1.00), 538.2 (0.91)", "r²SCAN, half a hole": "535.2 (0.99), 538.1 (1.04), 540.6 (1.08)", "LAK, whole hole": "534.8 (0.97), 538.1 (0.86), 540.6 (0.73)"}, "edge_eV": {"r²SCAN, whole hole": 532.35, "r²SCAN, half a hole": 532.29, "LAK, whole hole": 532.38}, "mean_energy_eV": {"r²SCAN, whole hole": 538.81, "r²SCAN, half a hole": 539.13, "LAK, whole hole": 538.8}}, "absorption_with_the_defect": {"cross-section_in_Mb_at_every_0.5_eV_from_528_eV": {"r²SCAN, whole hole": "0.00 0.00 0.00 0.00 0.00 0.01 0.03 0.07 0.20 0.41 0.60 0.71 0.76 0.88 0.90 0.84 0.85 0.85 0.80 0.84 0.89 0.89 0.76 0.61 0.52 0.48 0.49 0.54 0.54 0.49 0.45 0.41 0.38 0.33 0.31 0.34 0.36 0.35 0.32 0.29 0.29", "r²SCAN, half a hole": "0.00 0.00 0.00 0.00 0.01 0.03 0.07 0.15 0.29 0.46 0.62 0.66 0.72 0.81 0.86 0.92 0.96 0.91 0.91 1.03 1.15 1.06 0.88 0.73 0.65 0.64 0.68 0.70 0.65 0.60 0.57 0.53 0.45 0.39 0.39 0.42 0.43 0.39 0.34 0.33 0.34", "LAK, whole hole": "0.00 0.00 0.00 0.00 0.00 0.01 0.04 0.09 0.22 0.42 0.58 0.67 0.77 0.87 0.86 0.81 0.83 0.81 0.77 0.83 0.87 0.84 0.70 0.56 0.48 0.46 0.48 0.51 0.51 0.49 0.45 0.41 0.37 0.32 0.31 0.34 0.35 0.34 0.30 0.28 0.29"}, "peaks_in_eV_(and_Mb)": {"r²SCAN, whole hole": "534.8 (0.91), 538.2 (0.90), 541.8 (0.55), 546.1 (0.36)", "r²SCAN, half a hole": "535.9 (0.96), 538.0 (1.15), 541.4 (0.70), 545.8 (0.43)", "LAK, whole hole": "534.7 (0.88), 538.1 (0.87), 541.8 (0.52), 546.0 (0.35)"}, "edge_eV": {"r²SCAN, whole hole": 532.14, "r²SCAN, half a hole": 531.87, "LAK, whole hole": 532.07}, "mean_energy_eV": {"r²SCAN, whole hole": 538.72, "r²SCAN, half a hole": 538.9, "LAK, whole hole": 538.68}}, "change_from_the_perfect_film_eV": {"edge": {"r²SCAN, whole hole": -0.21, "r²SCAN, half a hole": -0.42, "LAK, whole hole": -0.31}, "mean energy": {"r²SCAN, whole hole": -0.09, "r²SCAN, half a hole": -0.23, "LAK, whole hole": -0.12}}, "run_times": ["r²SCAN ground state, with core levels and field gradients, in VASP, 2 runs (153 to 154 atoms): 477 to 565 s each on 16 vCPUs (AMD EPYC, Intel Xeon).", "r²SCAN single point with a core hole, and its absorption at that density, in VASP, 2 runs (153 to 154 atoms): 1,609 to 2,463 s each on 16 vCPUs (AMD EPYC, Intel Xeon).", "r²SCAN single point with half a core hole, and its absorption at that density, in VASP, 2 runs (153 to 154 atoms): 1,538 to 2,166 s each on 16 vCPUs (AMD EPYC).", "LAK single point with a core hole, and its absorption at that density, in VASP, 2 runs (153 to 154 atoms): 1,702 to 1,985 s each on 16 vCPUs (AMD EPYC).", "LAK ground state, with core levels and field gradients, in VASP, 2 runs (153 to 154 atoms): 477 to 521 s each on 16 vCPUs (Intel Xeon)."]}